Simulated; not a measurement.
{"formula": "CdH2SeBr2", "space_group": "Cmc2_1", "property": "relaxed structure and formation energy", "method": {"name": "r²SCAN+rVV10", "program": "dft", "known_error": "On molecular and organic crystals with hydrogen in our tests, none with a Hubbard U, it put 14 formation energies 0.1 eV per atom below their measured enthalpies, and made volumes 5% too small, on average. Its competing phases and elements may have used any of our builds. Put on one zero, their energies agreed within 0.13 meV per atom in nine of ten, but about one magnetic run in fifty ended in another state."}, "notes": ["A learned potential took the relaxation's first steps, and DFT finished it. No distortion of lower symmetry was looked for, except any that an order of spins or orbitals brings, so the crystal may be unstable against one.", "The hull is built from a list of measured and predicted phases of these elements, in the same method. Most of those were relaxed by a learned potential and then loosely by DFT, which in a few left the potential's cell as it was.", "The formation energy leaves out zero-point energy, which matters with so much hydrogen.", "Our list of phases has no other structure of this formula, so none was compared.", "The gap in r²SCAN+rVV10 is typically 20 to 30% too narrow, by our tests."], "values": {"formation_energy_eV_per_atom": -0.495, "energy_above_hull_meV_per_atom": 35, "cohesive_energy_eV_per_atom": 2.44, "band_gap_eV": 3.3, "gap_is_direct": false, "least_direct_gap_eV": 3.36, "density_g_per_cm3": 4.34, "volume_Å3_per_atom": 22.54, "magnetic_order": "none", "dimensions_of_bonding": 1, "is_polar": true, "nearest_neighbours_Å": {"H–Se": 1.48, "H–Br": 2.65, "Cd–Br": 2.71}, "neighbours": {"Cd": "4 Br (2 at 2.71 and 2 at 2.77 Å) and 1 Se at 2.72 Å [CdBr₄Se square pyramid]", "H": "1 Se at 1.48 Å, facing 1 Br at 2.65 Å (Se–H···Br 151°)", "Se": "2 H at 1.48 Å (91° apart) and 1 Cd at 2.72 Å", "Br": "1 H at 2.65 Å (bonded to another atom) and 2 Cd at 2.71 and 2.77 Å (Cd–Br–Cd 83°)"}, "shortest_distances_of_other_pairs_Å": {"Cd–Cd": 3.63}, "lowest_mixture_of_other_formulas": [{"formula": "CdBr2", "space_group": "P6_3mc", "share_of_atoms": 0.5, "formation_energy_eV_per_atom": -1.048, "structure_is_from": "the Materials Project"}, {"formula": "H2Se", "space_group": "Pbcm", "share_of_atoms": 0.5, "formation_energy_eV_per_atom": -0.012, "structure_is_by_analogy": true}], "energy_above_that_mixture_meV_per_atom": 35}, "structure": {"cell": {"a": 10.948, "b": 7.44, "c": 6.642}, "sites": [["Cd", "4a", 0, 0.098, 0], ["H", "8b", 0.0964, 0.3128, 0.3813], ["Se", "4a", 0, 0.3881, 0.25], ["Br", "8b", 0.1656, 0.1218, 0.6973]], "relaxed_in": "r²SCAN+rVV10", "before_relaxation": {"source": "a calculated one from the Alexandria database", "space_group": "Cmc2_1", "cell": {"a": 11.27, "b": 8.318, "c": 6.658}, "sites": [["Cd", "4a", 0, 0.0907, 0], ["H", "8b", 0.0937, 0.2897, 0.3802], ["Se", "4a", 0, 0.3579, 0.2451], ["Br", "8b", 0.162, 0.1123, 0.6941]]}}, "notes_on_the_results": {"notes": ["Through its 1 Se and 4 Br, Cd shares edges with 2 Cd.", "The strongest bonds, judged by their lengths, form chains, and the shortest contact between those is H–Br at 2.92 Å. Between atoms other than H it is Se–Br at 3.68 Å.", "The formation energy is relative to hcp Cd, H₂ molecules, trigonal Se and solid Br₂.", "No moments survive from a start with parallel spins.", "The band gap is indirect, from a point near k = (0, 0.57, 0) to Γ. The least direct gap lies at Γ. Here k is in the reciprocal axes of the conventional cell."]}, "run_times": {"relaxation_and_ground_state": ["The learned potential PET-MAD, first guess at the structure, which DFT may not use (12 atoms): 12 s on 4 vCPUs (Intel Xeon).", "r²SCAN+rVV10 single point (12 atoms, 36 k-points, spin-polarised): 10 s on 4 vCPUs (AMD EPYC).", "r²SCAN+rVV10 relaxation (12 atoms, 36 k-points, 9 steps): 38 s on 4 vCPUs (Intel Xeon).", "r²SCAN+rVV10 relaxation (12 atoms, 150 k-points, 2 steps): 6 s on 16 vCPUs (AMD EPYC).", "r²SCAN+rVV10 single point with band energies (12 atoms, 36 k-points, bands at 57 k-points): 5 s on 16 vCPUs (AMD EPYC).", "r²SCAN+rVV10 single point with band energies, 2 runs (12 atoms, 36 k-points): 12 s (bands at 7 k-points) and 14 s (bands at 11 k-points) on 4 vCPUs (Intel Xeon).", "Together these used 8.7 vCPU-minutes."]}}